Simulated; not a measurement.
{"formula": "ScIn2", "space_group": "I4_1/amd", "property": "orbital make-up of the electronic states", "method": {"name": "r²SCAN, with Löwdin's projections of the states", "program": "our DFT code", "known_error": "In our tests on 61 crystals, our DFT code and VASP agreed within 0.05 eV on a centre and 1 point on a share nine times in ten, but another choice of orbitals often changes a share by 10 to 60% of itself, and typically moves a centre by 0.1 eV, or by 0.3 for an early metal's d and 0.7 for a metal's p."}, "notes": ["Our DFT code projects the states on free atoms' orbitals, made orthogonal by Löwdin's method, and our own script averages over energy, so counts and shares are approximate.", "A shell's centre is the mean energy of the middle 80% of its filled states, over all its element's atoms, and its marks are the means around their 10% and 90% points. Its count includes its share of the bonds, so a formally empty shell has one too.", "Energies are from the Fermi level, and states are counted down to −17 eV. A shell may have gaps between its marks, so its centre is a mean and needn't be a level. Weight in a distant band can pull a mark far out, and the centre too.", "Densities of states are of both spins, and are converged to about 5%, except beside narrow peaks and in dips. Those at the Fermi level are averaged over about 0.1 eV, so beside a steep edge they take in its tail.", "The rest of the states lies in shells that aren't named, such as most elements' outer s, or in no orbital, as between the atoms. Most metals' empty p shells aren't projected on, so their neighbours' counts and shares take in part of that weight.", "The d shell of Sc is wide enough to take in part of the neighbours' states, so its weight in the filled states and at the Fermi level can be too high.", "These states are calculated without spin–orbit coupling, which would split In 5p."], "values": {"filled_shells": {"Sc 3d": {"electrons_per_atom": 1.9, "centre_eV": -1.37, "lower_mark_eV": -4.8, "upper_mark_eV": -0.2}, "In 5s": {"electrons_per_atom": 1.1, "centre_eV": -5.53, "lower_mark_eV": -8.5, "upper_mark_eV": -1.8}, "In 5p": {"electrons_per_atom": 2.2, "centre_eV": -2.97, "lower_mark_eV": -7.2, "upper_mark_eV": -0.6}}, "states_at_the_fermi_level_per_eV_per_atom": 0.56, "mean_states_per_eV_per_atom_in_ranges_from_the_fermi_level": {"−1.5 to 0 eV": 0.61, "−0.3 to 0 eV": 0.75, "0 to 0.3 eV": 0.43, "0 to 1.5 eV": 0.49}, "shares_at_the_fermi_level_percent": {"Sc 3d": 57, "In 5p": 33, "In 5s": 6, "the rest": 4}, "states_at_the_fermi_level_per_eV_per_atom_of_its_element": {"Sc 3d": 0.96, "In 5s": 0.047, "In 5p": 0.28}}, "structure": {"origin_choice": 2, "cell": {"a": 4.423, "c": 27.747}, "sites": [["Sc", "8e", 0, 0.25, 0.2971], ["In", "8e", 0, 0.25, 0.1234], ["In", "8e", 0, 0.25, 0.7867]], "relaxed_in": "r²SCAN", "starting_structure": "a calculated one from the Alexandria database"}, "ground_state": {"method": "r²SCAN", "program": "our DFT code", "energy_above_hull_meV_per_atom": 7, "magnetic_order": "none"}, "notes_on_the_results": {"notes": ["Within 1.5 eV of the Fermi level the density of states, per eV and atom and averaged over about 0.1 eV, is highest (0.89) at +1.35 eV. Within 1.5 eV of the Fermi level it is lowest (0.36) at +0.50 eV.", "The remaining notes are on the crystal's structure and ground state.", "The crystal lies 7 meV per atom above another structure of this formula, one from the Materials Project in space group Cmmm."]}, "run_times": {"this_property": ["Our DFT code, r²SCAN single point with density of states (12 atoms, 8×8×8 k-mesh, 15×15×15 k-mesh for the density of states): 50 s on 16 vCPUs (AMD EPYC)."]}}